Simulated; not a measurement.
{"material": "amorphous SiO₂/largely crystalline HfO₂ with an oxide layer of 75% P and 25% Li", "family": "dipole layers between amorphous silica and largely crystalline hafnia", "design": {"dopant": "Li", "codopant": "P", "share": 75}, "added_cations_1e14_per_cm2": {"Li": 1.81, "P": 5.44}, "method": "Learned potentials made this structure. NEP89 quenched the two films, and PET-MAD relaxed them, and then, with every mass set to 25 u, melted the middle of the stack at 5000 K, held it at 3200 K for 4.5 ps, cooled it to 1400 K in 9 ps and then to 100 K, and relaxed it. r²SCAN at 500 eV (PAW, Γ point, dipole correction) then relaxed it for up to 12 steps, towards 0.12 eV/Å. Atoms tagged 0 stayed where the potentials put them, and those tagged 2 moved as one body. The undoped stacks' and crystalline oxides' values were calculated beforehand in the DFT code, with the same PAW files. A threshold shift is the vacuum step of a blank, which is the same stack with a layer of HfO₂, less this stack's. In trials with P alone, no chain of bonds joined the silica to the hafnia in 3 of 16 cells. The shift of such a cell is that of two separate faces with the oxide between them, and not of a bonded gate stack.", "check_against_measurements": "This method missed its check: for six elements, differences between mean shifts were 0.32 V off, where 0.25 was allowed and predicting no change gives 0.44. That supports a large change's direction, and not its size. The other quantities are unchecked. No measured shift was compared for Li. No measured shift was compared for P.", "limits": "There is no silicon channel, gate metal or fixed charge, and the layer was put at the interface by hand. The potentials have no explicit long-range electrostatics. PET-MAD's energies favour large dipoles more than r²SCAN's do, so it probably exaggerates differences between layers. The slab's free faces can set its gap. The melt's height is fixed by an assumed volume for each oxide, which the added thickness mostly repeats.", "note": "This is one small glass. Its step scatters from glass to glass by 0.6 to 1.2 V, depending on the layer, so only the mean of many is a prediction. A state's shares are as the DFT code divides it among the atoms, and another division would give other shares.", "zero_of_the_shifts": "The blank only adds HfO₂ to HfO₂, which should shift nothing, yet its vacuum step lies 0.26 ± 0.05 V from that of the stack with no layer, for an unknown cause. So the zero of these shifts is unsure by about that much, and those from the blank were mostly more negative than the measured ones.", "threshold_shift_of_all_cells_V": {"mean": -0.681, "standard_error": 0.123, "cells": 127, "mean_from_the_stack_with_no_layer": -0.417}, "r2SCAN": {"vacuum_step_hafnia_less_silica_eV": 0.018, "slab_gap_eV": 3.45, "highest_filled_state_shares": {"O": 0.95, "Si": 0.0, "Hf": 0.01, "P": 0.02, "Li": 0.02}, "lowest_empty_state_shares": {"O": 0.7, "Si": 0.27, "Hf": 0.0, "P": 0.02, "Li": 0.0}, "threshold_shift_V": -1.924, "largest_force_left_eV_per_angstrom": 0.104, "dopants": {"Li": {"effective_coordination_number": 2.26, "oxygen_bond_angstrom": 1.846, "share_of_its_oxygens_on_Si": 0.0, "share_of_its_oxygens_on_Hf": 0.4}, "P": {"effective_coordination_number": 3.84, "oxygen_bond_angstrom": 1.538, "share_of_its_oxygens_on_Si": 0.18, "share_of_its_oxygens_on_Hf": 0.5}}, "Si_O_Si_bridges": 46, "oxygens_on_one_Si": 4, "O_O_bonds": 0}, "structure_from_the_learned_potentials": {"cell_angstrom": [10.5, 10.5, 30.0], "elements": "O O O O O Si O Si O O O O Si O Si O Si O Si O O O O Si O Si Si Si O Si O O O Si O Si Si O Si Si O O Si O O Si O Si O O O O O O O Si Si O O O O Si O O O O O O Si O O Si O Hf O O O O Hf Hf O O Hf O O Hf O O Hf O Hf O O O O O Hf O Hf O O O O O O O Hf O O O Hf Hf Hf O O Hf O Hf Hf O O O Hf Hf Hf O O O O O O Hf Hf Hf O O Hf O O O O O O Hf O P P P O O O O O P O O O O O P O O O P O Li Li O", "tags": "000101110101011001100000000101101110000000101101110011000101111110111101122221211211221121212222121122221221211221121212221111222112111211111212111111111111111111111111", "positions_angstrom": [[1.98, 3.914, 8.036], [7.871, 2.614, 8.153], [5.545, 5.747, 6.658], [4.429, 7.568, 9.829], [4.013, 0.08, 6.077], [1.32, 1.516, 11.873], [3.258, 4.604, 10.575], [0.538, 4.47, 11.822], [9.98, 6.447, 5.276], [9.278, 9.738, 14.4], [4.756, 4.007, 8.425], [5.334, 0.453, 12.328], [0.583, 4.335, 8.765], [6.279, 9.299, 10.47], [3.518, 8.169, 11.04], [0.914, 9.46, 9.015], [7.845, 2.907, 6.538], [0.492, 2.877, 11.996], [2.052, 10.48, 9.559], [8.814, 4.104, 6.017], [8.344, 1.584, 5.703], [6.611, 7.559, 8.335], [1.002, 4.284, 5.622], [5.262, 9.753, 6.694], [1.362, 9.98, 6.501], [8.335, 0.04, 6.225], [10.143, 5.045, 6.116], [9.162, 0.373, 11.71], [5.351, 8.254, 6.07], [5.606, 4.392, 12.392], [0.213, 0.364, 12.2], [2.798, 0.661, 8.329], [9.672, 5.081, 12.39], [5.754, 9.433, 12.01], [2.803, 1.488, 12.573], [9.176, 7.733, 5.914], [5.084, 4.227, 6.856], [10.095, 8.07, 7.211], [2.203, 3.553, 6.448], [0.196, 9.522, 7.566], [6.27, 3.27, 6.288], [4.989, 9.603, 8.28], [4.357, 1.735, 12.085], [9.394, 0.018, 7.48], [8.781, 1.337, 10.441], [4.489, 3.741, 9.967], [2.123, 1.965, 6.142], [3.056, 5.53, 11.912], [8.228, 0.884, 12.957], [5.767, 4.324, 10.772], [6.756, 10.362, 6.565], [8.835, 9.25, 5.296], [2.536, 7.01, 11.498], [4.477, 8.512, 12.292], [10.26, 2.956, 8.938], [2.582, 0.539, 6.73], [6.294, 7.138, 6.787], [2.9, 9.583, 10.59], [7.734, 7.048, 6.106], [4.461, 5.5, 12.737], [8.348, 4.044, 10.428], [8.248, 5.131, 11.659], [7.115, 4.809, 12.787], [1.8, 4.932, 12.704], [1.546, 1.293, 10.302], [10.331, 5.324, 7.718], [4.341, 2.19, 10.502], [0.672, 4.958, 10.258], [8.771, 2.715, 9.521], [5.042, 2.96, 12.928], [3.7, 4.014, 6.039], [5.629, 8.481, 9.232], [8.672, 10.176, 20.554], [1.846, 7.379, 23.197], [5.344, 0.696, 24.724], [0.096, 1.009, 22.898], [5.343, 3.503, 24.662], [1.762, 4.833, 20.742], [8.847, 2.128, 23.192], [5.172, 1.146, 19.114], [3.045, 5.609, 15.628], [1.844, 0.696, 24.719], [3.547, 3.799, 20.572], [10.425, 5.739, 19.168], [5.348, 8.756, 24.67], [5.347, 7.38, 23.201], [3.574, 5.253, 19.061], [5.515, 10.07, 20.334], [3.597, 10.044, 24.296], [1.816, 7.678, 20.908], [0.098, 10.046, 24.294], [8.347, 4.864, 20.08], [3.596, 1.01, 22.904], [8.846, 5.943, 24.722], [5.341, 5.942, 24.724], [7.1, 8.788, 22.719], [1.842, 1.368, 19.392], [0.096, 6.262, 22.902], [7.207, 8.825, 20.629], [5.316, 7.636, 21.1], [1.844, 5.942, 24.717], [3.596, 6.263, 22.902], [1.842, 3.503, 24.657], [7.095, 6.264, 22.909], [6.215, 0.246, 17.509], [3.589, 3.532, 22.707], [0.093, 4.792, 24.286], [7.116, 7.465, 19.105], [0.096, 8.783, 22.716], [1.679, 6.804, 17.368], [10.33, 4.02, 20.47], [3.592, 4.793, 24.288], [5.345, 2.128, 23.195], [0.487, 2.83, 19.138], [5.431, 4.842, 20.732], [7.097, 10.046, 24.3], [5.345, 2.222, 20.952], [1.845, 2.128, 23.188], [8.566, 6.077, 18.329], [1.849, 8.754, 24.666], [8.844, 3.504, 24.66], [0.091, 3.534, 22.703], [1.883, 6.367, 19.296], [5.252, 6.404, 19.453], [10.336, 9.162, 20.714], [8.826, 2.555, 21.103], [7.094, 3.537, 22.709], [7.096, 1.013, 22.91], [8.848, 8.755, 24.674], [6.338, 5.316, 18.058], [7.543, 0.733, 15.434], [7.094, 4.793, 24.293], [7.09, 3.484, 20.657], [3.515, 9.111, 20.525], [8.919, 7.677, 21.139], [8.851, 0.697, 24.721], [9.823, 7.857, 15.199], [2.115, 2.28, 21.134], [5.891, 3.516, 16.334], [9.114, 7.469, 13.289], [1.663, 10.185, 20.628], [3.604, 8.786, 22.714], [8.666, 10.409, 17.554], [8.847, 7.382, 23.202], [0.159, 9.244, 16.431], [8.273, 8.033, 12.198], [6.764, 3.906, 17.469], [7.343, 10.193, 16.635], [9.785, 1.756, 14.795], [1.116, 7.107, 14.96], [6.557, 2.851, 18.674], [9.06, 6.737, 16.564], [3.708, 7.788, 19.05], [8.852, 0.691, 14.452], [6.972, 8.651, 12.81], [8.261, 4.174, 17.338], [8.895, 9.227, 11.392], [3.211, 8.146, 15.928], [3.581, 2.484, 18.978], [2.356, 6.908, 15.944], [7.983, 6.796, 11.248], [3.485, 10.488, 18.868], [0.468, 0.327, 18.287], [10.106, 9.744, 17.722], [10.013, 8.576, 18.734], [3.575, 8.997, 17.449], [4.259, 4.384, 15.96], [7.291, 8.807, 16.152]]}, "structure_after_r2SCAN": {"cell_angstrom": [10.5, 10.5, 30.0], "elements": "O O O O O Si O Si O O O O Si O Si O Si O Si O O O O Si O Si Si Si O Si O O O Si O Si Si O Si Si O O Si O O Si O Si O O O O O O O Si Si O O O O Si O O O O O O Si O O Si O Hf O O O O Hf Hf O O Hf O O Hf O O Hf O Hf O O O O O Hf O Hf O O O O O O O Hf O O O Hf Hf Hf O O Hf O Hf Hf O O O Hf Hf Hf O O O O O O Hf Hf Hf O O Hf O O O O O O Hf O P P P O O O O O P O O O O O P O O O P O Li Li O", "tags": "000101110101011001100000000101101110000000101101110011000101111110111101122221211211221121212222121122221221211221121212221111222112111211111212111111111111111111111111", "positions_angstrom": [[1.98, 3.914, 8.036], [7.871, 2.614, 8.153], [5.545, 5.747, 6.658], [4.437, 7.57, 9.834], [4.013, 0.08, 6.077], [1.342, 1.54, 11.882], [3.295, 4.607, 10.591], [0.586, 4.502, 11.826], [9.98, 6.447, 5.276], [9.123, 10.082, 14.506], [4.756, 4.007, 8.425], [5.356, 0.452, 12.315], [0.583, 4.335, 8.765], [6.296, 9.274, 10.487], [3.54, 8.172, 11.058], [0.914, 9.46, 9.015], [7.845, 2.907, 6.538], [0.524, 2.911, 11.955], [2.058, 10.473, 9.567], [8.814, 4.104, 6.017], [8.344, 1.584, 5.703], [6.611, 7.559, 8.335], [1.002, 4.284, 5.622], [5.262, 9.753, 6.694], [1.362, 9.98, 6.501], [8.335, 0.04, 6.225], [10.143, 5.045, 6.116], [9.157, 0.491, 11.72], [5.351, 8.254, 6.07], [5.663, 4.393, 12.382], [0.202, 0.425, 12.237], [2.798, 0.661, 8.329], [9.739, 5.141, 12.413], [5.789, 9.429, 12.036], [2.831, 1.511, 12.559], [9.176, 7.733, 5.914], [5.084, 4.227, 6.856], [10.095, 8.07, 7.211], [2.203, 3.553, 6.448], [0.196, 9.522, 7.566], [6.27, 3.27, 6.288], [4.989, 9.603, 8.28], [4.391, 1.74, 12.084], [9.394, 0.018, 7.48], [8.773, 1.391, 10.415], [4.515, 3.739, 9.974], [2.123, 1.965, 6.142], [3.105, 5.534, 11.93], [8.216, 1.122, 12.904], [5.803, 4.321, 10.759], [6.756, 10.362, 6.565], [8.835, 9.25, 5.296], [2.567, 7.005, 11.513], [4.513, 8.503, 12.3], [10.26, 2.956, 8.938], [2.582, 0.539, 6.73], [6.294, 7.138, 6.787], [2.914, 9.577, 10.591], [7.734, 7.048, 6.106], [4.519, 5.501, 12.735], [8.397, 4.127, 10.423], [8.318, 5.199, 11.687], [7.164, 4.833, 12.772], [1.852, 4.932, 12.722], [1.546, 1.278, 10.312], [10.331, 5.324, 7.718], [4.372, 2.189, 10.496], [0.699, 4.976, 10.249], [8.766, 2.77, 9.523], [5.101, 2.96, 12.908], [3.7, 4.014, 6.039], [5.635, 8.484, 9.242], [8.894, 11.07, 20.51], [2.025, 8.327, 23.18], [5.523, 1.644, 24.708], [0.275, 1.957, 22.882], [5.522, 4.451, 24.646], [1.966, 5.74, 20.693], [9.026, 3.077, 23.176], [5.327, 2.106, 19.152], [3.539, 6.631, 15.561], [2.023, 1.644, 24.703], [3.746, 4.714, 20.551], [10.684, 6.552, 19.094], [5.527, 9.704, 24.654], [5.526, 8.328, 23.185], [3.806, 6.141, 19.034], [5.712, 11.016, 20.336], [3.776, 10.993, 24.28], [1.974, 8.591, 20.81], [0.277, 10.995, 24.278], [8.583, 5.835, 20.125], [3.775, 1.958, 22.888], [9.026, 6.892, 24.706], [5.52, 6.89, 24.708], [7.279, 9.736, 22.703], [1.985, 2.212, 19.424], [0.275, 7.21, 22.886], [7.406, 9.773, 20.64], [5.472, 8.58, 21.084], [2.023, 6.891, 24.701], [3.775, 7.211, 22.886], [2.021, 4.451, 24.641], [7.274, 7.212, 22.893], [6.36, 1.286, 17.554], [3.768, 4.481, 22.691], [0.272, 5.74, 24.27], [7.295, 8.386, 19.156], [0.275, 9.731, 22.7], [1.954, 7.634, 17.258], [10.552, 4.866, 20.418], [3.771, 5.741, 24.272], [5.524, 3.077, 23.179], [0.611, 3.607, 19.079], [5.634, 5.793, 20.727], [7.276, 10.994, 24.284], [5.518, 3.188, 20.948], [2.024, 3.076, 23.172], [8.823, 7.07, 18.414], [2.028, 9.702, 24.649], [9.024, 4.453, 24.644], [0.27, 4.482, 22.687], [2.114, 7.24, 19.228], [5.471, 7.331, 19.439], [10.562, 10.044, 20.645], [9.008, 3.488, 21.08], [7.273, 4.485, 22.693], [7.275, 1.962, 22.894], [9.027, 9.703, 24.658], [6.581, 6.253, 18.027], [7.541, 1.281, 15.368], [7.273, 5.742, 24.277], [7.296, 4.461, 20.654], [3.721, 10.007, 20.514], [9.114, 8.599, 21.129], [9.03, 1.645, 24.705], [10.175, 8.471, 15.178], [2.246, 3.222, 21.102], [6.299, 4.441, 16.283], [9.309, 7.74, 13.357], [1.894, 11.108, 20.738], [3.784, 9.735, 22.698], [8.74, 11.064, 17.478], [9.026, 8.33, 23.186], [0.306, 9.993, 16.449], [8.37, 8.15, 12.281], [7.069, 4.841, 17.49], [7.3, 10.931, 16.715], [9.847, 2.073, 14.632], [1.53, 7.948, 14.837], [6.741, 3.81, 18.688], [9.258, 7.553, 16.535], [3.922, 8.687, 19.013], [8.816, 1.071, 14.413], [7.023, 8.701, 12.863], [8.566, 5.086, 17.462], [8.874, 9.355, 11.41], [3.453, 9.158, 15.93], [3.708, 3.374, 18.986], [2.724, 7.846, 15.895], [8.092, 6.885, 11.365], [3.661, 11.384, 18.891], [0.488, 0.83, 18.577], [10.152, 10.381, 17.737], [9.973, 9.166, 18.69], [3.989, 9.929, 17.452], [4.805, 5.479, 15.897], [6.908, 9.549, 16.466]]}, "run_times": ["melt and quench of 2 cells with the learned potential PET-MAD, 64 runs (168 atoms): 2,181 to 4,657 s each on 4 vCPUs (AMD EPYC, Intel Xeon).", "r²SCAN relaxation, 128 runs (168 atoms): 106 to 568 s each on 16 vCPUs (AMD EPYC, Intel Xeon).", "HSE06 single point, 4 runs (168 atoms): 390 to 736 s each on 16 vCPUs (AMD EPYC, Intel Xeon)."]}